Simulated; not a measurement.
{"fragment": "O3", "formula": "O3", "covered_by": "cod*, 2 in the cell, or 1.3 a nm²", "abbreviations": {"cod": "1,5-cyclooctadiene, C8H12"}, "face": "Ru(0001)", "about": "Part of a network of reactions for the thermal atomic layer deposition of Ru on itself. The slab was cut from the crystal at rev-vdW-DF2's lattice (a = 2.711, c = 4.276 Å), and is 6.4 Å thick, with its lowest 50% of atoms held. In rev-vdW-DF2's tests of this slab with Cl, CO and an adatom, a finer k-mesh than the energies' moved an energy of adsorption by up to 0.01 eV (0.5%), a wider cell (where the site was the same) by 0.01 eV (0.6%), and more held layers by 0.07 eV (3.3%), where the percentages are of those energies' mean size.", "method": "Plane-wave PAW DFT in our DFT code. rev-vdW-DF2 made the structures and vibrations, from starts that learned potentials proposed, and r²SCAN+rVV10, optB88-vdW and RPBE are single points on those structures. optB88-vdW is close kin to rev-vdW-DF2, so their agreement shows little. RPBE has no dispersion, so it binds large fragments too weakly, to the slab and to each other. A star marks what is adsorbed. Energies are electronic, with no zero-point energy unless they say so. PET-MAD ran with D3 dispersion. The slab is Ru100, with its lowest 50 atoms held, in a cell of 1.59 nm² by 25 Å, with a dipole correction. Its k-mesh is 2×2 shifted for structures and 3×3 shifted for energies, which are extrapolated from a Gaussian smearing of 0.2 eV. Each energy had a search for lower electronic states. rev-vdW-DF2's also tested for a magnet, and the other methods have spin only where it found one. In a bond or a structure the slab's atoms are marked (s) and the layer's (l), and z is from the slab's highest atom under the layer alone. Atoms count as bonded within 1.22 times the sum of their covalent radii plus 0.1 Å, and hollows of different stacking aren't told apart. Wavenumbers are with the slab held still, so by the reduced mass the stretch of a bond to one of its atoms is too low, by up to about half where that atom is much the lighter. The layer is held still too, so the stretch of a heavy atom's bond to one of its light atoms can be several times too low. The layer's copies are spectators, and whatever the equation names is added to them. Every structure has that same count, which stay whole on the slab but are arranged anew, and its energy is taken against the layer alone, as its own search arranged it, which needn't be the lowest way. What is added can squeeze the spectators into the rest of a small cell, which can cost more than on a wide face at this coverage. Only a metal atom that is added, bare or in a complex, may bond to spectators, and not if one of its ligands is their like. Any other bond to one counts as another species, and so as another step. Whether such a layer would form, or last at a process's temperature, isn't tested here.", "the_layer_alone_in_rev-vdW-DF2": {"copies_by_their_bonds": {"C to 2 Ru (×4); H to 1 Ru (×4)": 1, "C to 1 Ru (×4); H to 1 Ru (×2)": 1}}, "known_errors": ["Against 9 binding energies of H, O and small molecules on Ru, Rh and Ir, derived from measurements, the mean absolute error was 0.33 eV (29% of the mean size) in rev-vdW-DF2, 0.49 (43%) in r²SCAN+rVV10, 0.33 (29%) in optB88-vdW and 0.29 (25%) in RPBE. In rev-vdW-DF2, all of them were too strong. RPBE's error is mostly that of NH₃ and two alkanes, which it binds too weakly or not at all. In rev-vdW-DF2, 7 differences between them of over 0.2 eV (0.61 on average) were 25% off, and 100% had the right sign. So rev-vdW-DF2 missed our pass mark (0.2 eV and 25%, with differences under 50% off and 85% right in sign). Trends between faces are barely tested. No measured case had a halogen, a precursor or a large ligand, or was on Mo or a compound.", "That check is of clean faces. Among spectators only two values were checked, water's binding among O on Ru and CO's barrier to burning among O on Rh (with 0.44 of a layer, against the measured 0.5), and the mean absolute error was 0.18 eV (20% of the mean size) in rev-vdW-DF2, 0.33 (37%) in r²SCAN+rVV10, 0.18 (21%) in optB88-vdW and 0.27 (30%) in RPBE. These are too few for a pass.", "A lower arrangement may exist. A fragment that is no step's reactant has seldom had such a start.", "Of 161 random states and tops on covered faces, a search twice as long from another seed found one lower by over 0.1 eV for 29 (18%), by 1.12 eV at most, and only a higher one for 25. It found one for 1 of the 2 that had none.", "In 14 random cases with no spin in the narrower cells, VASP's r²SCAN+rVV10 gave the saddles' heights over their two ends within 0.008 eV of this program's on average (1.0% of their mean size), and 0.04 eV at worst."], "search": "The learned potential PET-MAD relaxed 56 starts, and then 32 changes to the lowest. The starts brought the free molecule down onto the layer or into a hole in it, or took its poses from the clean face, so a lower form may lie behind a barrier. Some were set aside, as it broke up (36 starts). Another learned potential relaxed the lowest again. DFT relaxed 5 of the proposed structures.", "reaction": "O3(g) → O3*", "its_energy_eV": {"covered": {"rev-vdW-DF2": -0.99, "r²SCAN+rVV10": -1.09, "optB88-vdW": -1.07, "RPBE": -0.6, "range": "0.49 eV, 52% of their mean size (0.10 eV without RPBE)", "signs": "agree"}}, "entrance": "PET-MAD pressed the molecule through the layer onto the slab and lifted it off in several ways, and DFT relaxed only the highest point of the lowest one or two, with the height of its centre held and springs that keep its bonds from stretching far, which can raise it. A point whose layer then moved by over 0.8 Å is passed over, so the easiest way in may be lower. It lay 4.7 Å from the slab, and at -0.98 eV against the free molecule in rev-vdW-DF2. So no clear barrier over the gas was seen, but the potential may hide one further in. The layer moved by up to 0.4 Å in that relaxation, so a point further in may lie higher.", "in_rev-vdW-DF2": {"bonded": "it lies clear of the slab", "bonds_to_the_slab_Å": "none, and the nearest contact is 4.92 Å", "own_bonds_Å": {"O1–O2": 1.31, "O2–O3": 1.34}, "bader_charge_e": -0.56, "bader_charges_e": {"O1": -0.3, "O2": 0.11, "O3": -0.36}, "work_function_eV": {"the_layer_alone": 3.68, "with_it": 4.81}, "moment_of_the_cell_μB": 0.62, "wavenumbers_cm-1": "20 29 53 77 109 144 632 869 1023", "to_the_nearest_spectators_Å": ["O3–H(l) 2.05", "O3–H(l) 2.31"], "structure_Å": "O1 0.00 0.00 4.81; O2 -0.72 1.02 5.22; O3 -0.88 2.01 4.32; H(l) -0.92 0.68 2.77; H(l) 0.31 3.77 3.40"}, "notes": ["On the clean face it relaxed to O2* + O*.", "Some of the clean face's values are from a cell of another width."], "doubts": ["Some of these results are doubtful; see the notes after them."], "notes_on_the_results": {"doubts": ["O3* has no bond to the surface, but a Bader charge of -0.56 e in rev-vdW-DF2. The energy of such a transfer of charge depends on the cell's area, and these functionals tend to overstate it.", "In rev-vdW-DF2 4 of 5 starts of O3* didn't stay as they were. The lowest of those became 3 O*, 8.20 eV below the given state, which may be short-lived.", "On PET-MAD 36 of 56 starts of O3* broke up, so it may split where it reaches the slab, as most of those starts put it in a ready hole in the layer. Its state is only the lowest that stayed whole."]}, "run_times": ["a search for a fragment's layers with the learned potential PET-MAD (260 atoms): 7,534 s on 16 vCPUs (AMD EPYC).", "anneals by molecular dynamics, and relaxations with a learned potential, and not DFT (140 atoms): 61 s on one shared H100.", "relaxations with a learned potential, and not DFT, 2 runs (140 to 143 atoms): 1 to 2 s each on one shared H100.", "rev-vdW-DF2 relaxation of a slab in our DFT code, 10 runs (140 to 143 atoms): 224 to 2,393 s each on 16 vCPUs (AMD EPYC, Intel Xeon).", "rev-vdW-DF2 single point on a slab in our DFT code, with a search for lower electronic states, 6 runs (140 to 143 atoms): 154 to 3,292 s each on 16 vCPUs (AMD EPYC, Intel Xeon).", "a search for a fragment's poses with the learned potential PET-MAD (103 atoms): 929 s on 16 vCPUs (AMD EPYC).", "a search for a fragment's poses among spectators with the learned potential PET-MAD (143 atoms): 1,545 s on 16 vCPUs (Intel Xeon).", "r²SCAN+rVV10 single point on a slab in our DFT code, with a search for lower electronic states, 2 runs (140 atoms): 457 to 619 s each on 16 vCPUs (AMD EPYC).", "optB88-vdW single point on a slab in our DFT code, with a search for lower electronic states, 2 runs (140 atoms): 165 to 255 s each on 16 vCPUs (AMD EPYC, Intel Xeon).", "RPBE single point on a slab in our DFT code, with a search for lower electronic states, 2 runs (140 atoms): 106 to 149 s each on 16 vCPUs (AMD EPYC).", "rev-vdW-DF2 relaxation with a molecule's height held in our DFT code, with the learned potential PET-MAD choosing the steps, 2 runs (143 atoms): 171 to 589 s each on 16 vCPUs (AMD EPYC, Intel Xeon).", "r²SCAN+rVV10 single point on a slab in our DFT code, with a search for lower electronic states, 2 runs (143 atoms): 620 to 742 s each on 32 vCPUs (AMD EPYC).", "optB88-vdW single point on a slab in our DFT code, with a search for lower electronic states, 2 runs (143 atoms): 374 to 578 s each on 32 vCPUs (AMD EPYC, Intel Xeon).", "RPBE single point on a slab in our DFT code, with a search for lower electronic states, 2 runs (143 atoms): 289 to 549 s each on 32 vCPUs (AMD EPYC, Intel Xeon).", "rev-vdW-DF2 force constants of an adsorbate by finite differences in our DFT code (143 atoms): 1,257 s on 16 vCPUs (AMD EPYC).", "rev-vdW-DF2 single point on a slab in our DFT code, with a search for lower electronic states (143 atoms): 667 s on 32 vCPUs (AMD EPYC)."]}